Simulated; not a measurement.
{"film": "amorphous Si₂N₂O", "guest": "Cu", "charge": "0", "method": "Plane-wave PAW DFT in our DFT code, at Γ, in fixed periodic cells with one added atom of the guest. Many starts were proposed by a learned potential, and r²SCAN found every structure here, with a cutoff of 330 eV, coarse grids and a held total spin. Energies are single points at those structures, with a free spin and the program's search for lower electronic states, in r²SCAN, r²SCAN+rVV10 and PBEsol at 570 eV, and in HSE06 and DD-PBE0 at 510 eV. (The cutoffs are smooth, and the program's warnings quote their upper ends, 10% higher.) Another method may prefer another site, spin or path than r²SCAN's. DD-PBE0 is PBE0 with 1/ε∞ of exact exchange, here 0.3. A full shell with a wide gap was tested for a magnetic state only in r²SCAN. There is no spin–orbit coupling, and no thermal or zero-point term. A cell's highest filled and lowest empty Kohn–Sham levels are given where they lie at the guest, shifted for its images, which can put them outside the gap.", "cells": "The film is modelled by 6 periodic cells, with no surface, which were chosen from 32 for a low energy, a wide gap and few dangling bonds. First the learned potential PET-MAD-S 1.6 quenched 1 from the melt at a median rate of about 60 K/ps, with springs to keep hot anions from pairing; learned NEP potentials quenched 5 from the melt at a median rate of about 4 K/ps and a chosen density, with springs against gas molecules, and the learned PET-MAD-S 1.6 annealed those. r²SCAN, in an earlier build of our DFT code, then aged each by keeping whichever of over 100 local disturbances lowered it, and r²SCAN+rVV10 relaxed it to zero stress. This record uses 3 of them.", "check_against_measurements": "This film and charge haven't been checked. In the method's main check, which it missed, singly charged ions' barriers in SiO₂ and As₂Se₃ were about a quarter too low. Six looser comparisons were from 56% too low to 31% too high, and four disputed or doubtful measurements were missed by factors of 2 to 9.", "known_errors": "Cells' barriers scatter by a median 21% of their mean. A missed chain leaves a barrier too high, and a missed site too low. Searched twice as hard from another seed, 11 barriers under 2.8 eV moved by a mean of 7% (37% at worst). Higher ones are usually too high: 11 moved by a mean of 12% (39% at worst), mostly downwards. The RPA, at r²SCAN's structures, differed from 113 full shells' barriers by a mean of 4%, and VASP's r²SCAN from 14 barriers by 1%. In cells four times as large, 9 barriers at charge +1 moved by a mean of 1.4%, and 3 other saddles weren't found again. Real films have rarer and deeper traps, and other defects, than a few small cells do.", "film_alone": {"atoms_in_a_cell": {"N": 44, "O": 22, "Si": 44}, "density_g_per_cm3": 2.84, "r²SCAN_permittivity_at_Γ_as_a_median_of_three_cells": {"static": 6.3, "optical": 3.3}, "gap_at_Γ_eV": {"r²SCAN": 3.74, "r²SCAN+rVV10": 3.68, "PBEsol": 3.19, "HSE06": 4.68, "DD-PBE0": 5.89}, "flaws_summed_over_these_cells": {"O with 3 bonds": 1, "Si with 5 bonds": 1, "N with 4 bonds": 1, "N with 2 bonds": 1}}, "definitions": "A cell's barrier is the highest top on the lowest chain of hops found that takes the guest from its lowest site to a site at least 10 Å away, and counts from the lowest site. The search, in r²SCAN, pulled the guest from the low sites in many directions, ran elastic bands between some of them, converged the saddles that mattered, and relaxed to both sides of each. The other methods were run only at the first site and r²SCAN's one or two highest tops, so they can miss their own highest. It's that atom's own barrier, with no field and no other defect. The charge is the whole cell's, and the barrier has no correction for its images. The film's strain energy is that of its atoms as they stand, with the guest taken away, over the untouched film. Its lasting change compares the last site with the first, each emptied and relaxed. Two of the film's atoms count as bonded up to 0.33 Å over their covalent radii's sum, unless both are Si, Ge, B or P and they share two or more N, O or C neighbours. A bond is listed as broken or made only if their distance also changes by over 0.5 Å, and a metal's contacts with metals, Si or Ge aren't listed.", "this_charge's_mean_energy_over_the_stablest_at_mid-gap_eV": {"r²SCAN": 0.42, "HSE06": 0.74}, "mean_barrier_eV": {"r²SCAN": 1.86, "r²SCAN+rVV10": 1.86, "PBEsol": 1.78, "HSE06": 1.83, "DD-PBE0": 1.84}, "methods_spread_percent_of_r²SCAN's": 4, "methods_agree_on_the_cells'_order": true, "rates": {"about": "log₁₀ of the rate a second of such a move, from each method's mean barrier, with an assumed prefactor of 10¹³ a second, no field, and the film and the charge unchanged. An error of 0.2 eV is 1.5 powers of ten at 400 °C.", "100 °C": {"r²SCAN": -12.1, "r²SCAN+rVV10": -12.1, "PBEsol": -11.0, "HSE06": -11.7, "DD-PBE0": -11.9, "r²SCAN's_slowest_and_fastest_cells": [-17.2, -8.0]}, "400 °C": {"r²SCAN": -0.9, "r²SCAN+rVV10": -0.9, "PBEsol": -0.3, "HSE06": -0.7, "DD-PBE0": -0.8, "r²SCAN's_slowest_and_fastest_cells": [-3.7, 1.4]}}, "by_cell": {"cell 1": {"search": "186 pulls and 18 bands met 62 sites and 18 converged saddles, in 7,138 force calls, of which the last 4,010 gained little or nothing.", "barrier_eV": {"r²SCAN": 1.55, "r²SCAN+rVV10": 1.55, "PBEsol": 1.48, "HSE06": 1.61, "DD-PBE0": 1.66}, "r²SCAN": {"lowest_site": {"film's_bonds_changed": "none", "neighbours_Å": "N 2.20, N 2.24, Si 2.30, O 2.41, N 2.42, Si 2.50", "guest's_Bader_charge_e": 0.39, "cell's_moment_μB": 1.0, "guest's_Hirshfeld_moment_μB": 0.24, "highest_filled_level": {"over_the_film's_valence_edge_eV": 2.21, "share_on_the_guest": 0.3}, "lowest_empty_level": {"over_the_film's_valence_edge_eV": 3.26, "share_on_the_guest": 0.27}, "film's_strain_energy_eV": 1.14, "atoms_within_3.6_Å_of_the_guest_xyz": "N -1.79 1.14 0.58; N 1.94 1.03 -0.45; Si 0.96 0.41 -2.05; O -0.20 -0.33 2.38; N -1.47 -1.51 -1.18; Si -2.39 -0.05 -0.73; Si 1.30 0.26 2.57; N 2.30 -0.72 1.61; Si 1.32 2.62 -0.80; N 0.55 2.09 -2.24; Si 3.18 0.21 0.40; Si -1.37 2.87 0.60; Si -0.51 -1.86 -2.66; N -0.16 -0.33 -3.27; N 0.32 3.25 0.57; O 1.39 1.87 2.45; Si -3.09 0.52 1.57; Si -1.72 -3.07 -0.43; O -0.41 -3.50 0.43; N -3.48 -0.73 0.47"}, "highest_top": {"distance_from_the_lowest_site_Å": 3.4, "film's_bonds_changed_since_then": "none", "neighbours_Å": "N 1.86, O 1.92, O 2.42, N 2.58", "guest's_Bader_charge_e": 0.62, "cell's_moment_μB": 1.0, "guest's_Hirshfeld_moment_μB": 0.01, "film's_strain_energy_eV": 1.92, "atoms_within_3.6_Å_of_the_guest_xyz": "N 1.71 -0.59 -0.40; O -1.23 0.77 1.25; O 0.37 1.05 -2.15; Si -2.48 0.02 0.36; N -2.00 -1.62 0.02; Si -0.33 0.15 2.55; Si 1.72 0.09 -1.98; Si 2.44 -0.06 1.11; N -2.41 0.69 -1.31; N 1.36 0.57 2.46; Si -1.11 0.50 -2.63; N -0.92 -1.19 -2.59; N -0.82 -1.51 2.49; Si 2.11 -2.32 -0.10; Si -1.30 -2.71 1.23; Si -2.21 -1.89 -1.71; N 0.92 -2.96 -1.39"}, "hops": [{"top_eV": 1.5, "neighbours_at_the_top_Å": "N 2.00, N 2.12, Si 2.15, Si 2.35, N 2.37", "next_site_eV": 0.9, "neighbours_there_Å": "N 1.91, N 1.95, N 2.27, N 2.41", "guest_moves_Å": 2.9, "film's_largest_move_Å": 0.2}, {"top_eV": 1.55, "neighbours_at_the_top_Å": "N 1.86, O 1.92, O 2.42, N 2.58", "next_site_eV": 0.57, "neighbours_there_Å": "O 1.88, O 1.93, N 2.27", "guest_moves_Å": 4.1, "film's_largest_move_Å": 0.4, "lesser_sites_passed": 2}, {"top_eV": 1.08, "top_is": "a site with next to no barrier beside it", "neighbours_at_the_top_Å": "N 2.06, O 2.29, O 2.29", "next_site_eV": 0.62, "neighbours_there_Å": "N 2.00, N 2.05, O 2.25", "guest_moves_Å": 3.9, "film's_largest_move_Å": 0.1, "lesser_sites_passed": 1}, {"top_eV": 1.37, "neighbours_at_the_top_Å": "O 2.06, O 2.14, N 2.28, N 2.34, O 2.57, Si 2.62, Si 2.63", "next_site_eV": 0.43, "neighbours_there_Å": "N 1.96, O 1.97, N 2.42", "guest_moves_Å": 3.7, "film's_largest_move_Å": 0.2}, {"top_eV": 1.17, "top_is": "the highest point of a pull or a band, as no saddle converged", "neighbours_at_the_top_Å": "O 1.95, O 1.97, N 2.26", "next_site_eV": 0.09, "neighbours_there_Å": "N 1.97, N 2.11, Si 2.23", "guest_moves_Å": 2.7, "film's_largest_move_Å": 0.4, "lesser_sites_passed": 1}, {"top_eV": 1.22, "neighbours_at_the_top_Å": "O 2.12, O 2.41, O 2.49", "next_site_eV": 0.5, "neighbours_there_Å": "O 2.09, O 2.13, Si 2.40", "guest_moves_Å": 5.8, "film's_largest_move_Å": 0.6, "lesser_sites_passed": 1}], "film's_bonds_changed_at_the_end": "none", "lasting_change_in_the_film_eV": 0.0}}, "cell 2": {"search": "5 paths that a learned potential proposed, 262 pulls (16 of them drawing together atoms of the film that had lost a bond) and 14 bands met 89 sites and 28 converged saddles, in 9,509 force calls, of which the last 3,645 gained little or nothing.", "barrier_eV": {"r²SCAN": 1.78, "r²SCAN+rVV10": 1.77, "PBEsol": 1.66, "HSE06": 1.82, "DD-PBE0": 1.86}, "r²SCAN": {"lowest_site": {"film's_bonds_changed": {"broken": {"Si–O": 1}}, "neighbours_Å": "O 1.85, N 1.92", "guest's_Bader_charge_e": 0.69, "cell's_moment_μB": 1.0, "film's_strain_energy_eV": 2.3, "atoms_within_3.6_Å_of_the_guest_xyz": "O 0.87 -1.29 -1.01; N -1.08 1.43 0.70; O -0.13 2.02 -1.88; Si -2.68 0.72 0.25; N 2.67 0.47 -0.85; Si -1.24 2.50 -0.78; O 2.11 1.35 1.59; N -2.93 -0.90 -0.15; Si 2.78 -1.32 -0.95; Si -0.88 2.02 2.36; Si 0.81 -2.46 -2.15; N -2.75 1.73 -1.12; Si 3.21 1.47 0.41; O -2.10 -0.80 -2.76"}, "highest_top": {"distance_from_the_lowest_site_Å": 6.1, "film's_bonds_changed_since_then": "none", "neighbours_Å": "N 2.19, O 2.25", "guest's_Bader_charge_e": 0.67, "cell's_moment_μB": 1.0, "film's_strain_energy_eV": 2.41, "atoms_within_3.6_Å_of_the_guest_xyz": "N -2.15 0.39 0.15; O 2.04 0.85 0.44; O 1.95 -0.55 -1.62; Si -1.78 0.47 1.89; Si -1.66 2.10 -0.18; N -0.92 -1.03 2.32; Si 2.67 -0.53 -0.20; N 2.07 -1.86 0.71; N -1.80 -2.25 -0.13; N -1.27 2.13 1.54; N -0.43 2.68 -1.34; O -0.11 -1.63 -2.59; Si -3.04 -0.99 -0.45; Si -1.29 -2.62 1.59; Si -0.95 -2.74 -1.63; Si 2.35 2.42 0.92; Si 1.54 -1.55 -2.84"}, "hops": [{"top_eV": 1.77, "neighbours_at_the_top_Å": "O 1.93, N 1.96, N 2.55, N 2.56, N 2.58, Si 2.67", "next_site_eV": 1.1, "neighbours_there_Å": "N 1.97, O 2.04, N 2.27, N 2.52", "guest_moves_Å": 5.0, "film's_largest_move_Å": 0.1, "lesser_sites_passed": 1}, {"top_eV": 1.78, "neighbours_at_the_top_Å": "N 2.19, O 2.25", "next_site_eV": 0.88, "neighbours_there_Å": "N 1.99, O 2.04, O 2.51", "guest_moves_Å": 3.6, "film's_largest_move_Å": 0.3}, {"top_eV": 1.25, "neighbours_at_the_top_Å": "O 2.22, N 2.47, O 2.51", "next_site_eV": 0.0, "neighbours_there_Å": "O 1.85, N 1.92", "guest_moves_Å": 2.8, "film's_largest_move_Å": 0.2}], "film's_bonds_changed_at_the_end": "none", "lasting_change_in_the_film_eV": 0.0}}, "cell 3": {"search": "224 pulls and 11 bands met 73 sites and 21 converged saddles, in 7,145 force calls, of which the last 3,754 gained little or nothing.", "barrier_eV": {"r²SCAN": 2.23, "r²SCAN+rVV10": 2.25, "PBEsol": 2.21, "HSE06": 2.07, "DD-PBE0": 2.0}, "r²SCAN": {"lowest_site": {"film's_bonds_changed": {"broken": {"Si–O": 1}, "made": {"Si–O": 1}}, "neighbours_Å": "N 1.92, N 2.12, Si 2.37, Si 2.75, Si 3.01", "guest's_Bader_charge_e": 0.45, "cell's_moment_μB": 1.0, "guest's_Hirshfeld_moment_μB": 0.39, "highest_filled_level": {"over_the_film's_valence_edge_eV": 0.31, "share_on_the_guest": 0.37}, "lowest_empty_level": {"over_the_film's_valence_edge_eV": 1.43, "share_on_the_guest": 0.41}, "film's_strain_energy_eV": 2.77, "atoms_within_3.6_Å_of_the_guest_xyz": "N -1.91 -0.19 -0.09; N 0.28 1.15 1.76; Si 0.25 -1.71 -1.62; N 1.20 2.36 -0.63; Si -2.08 -0.25 -1.75; Si -0.44 2.36 -1.36; N 0.81 -2.69 -0.33; O -0.69 -2.00 1.92; N -1.26 1.17 -2.32; Si 1.12 2.53 1.13; Si 0.74 -2.56 1.40; O -1.41 2.68 -0.08; Si 0.90 0.01 2.93; N -1.39 -1.74 -2.30; Si -3.04 0.15 1.06; N 1.71 -1.45 2.39; Si -1.15 1.54 2.92"}, "highest_top": {"distance_from_the_lowest_site_Å": 6.4, "film's_bonds_changed_since_then": {"broken": {"Si–O": 1}, "made": {"Si–O": 1}}, "neighbours_Å": "N 2.07, N 2.13, O 2.33, O 2.35, Si 2.42, N 2.45, Si 2.52", "guest's_Bader_charge_e": 0.66, "cell's_moment_μB": 1.0, "guest's_Hirshfeld_moment_μB": 0.05, "highest_filled_level": {"over_the_film's_valence_edge_eV": 1.52, "share_on_the_guest": 0.07}, "film's_strain_energy_eV": 1.51, "atoms_within_3.6_Å_of_the_guest_xyz": "N -1.80 -1.03 -0.15; N 0.53 -0.68 -1.95; O 0.32 2.02 -1.11; O -0.34 -0.36 2.29; Si -0.57 -2.04 -1.16; N 2.39 0.51 -0.15; Si 1.53 2.00 0.03; Si -2.51 0.36 0.59; N -1.58 1.62 1.37; Si 2.15 -0.91 -1.26; Si -0.34 1.29 2.51; O 2.04 -2.08 -0.06; N 1.05 2.08 1.79; Si -0.53 -1.84 2.89; O 0.66 -2.68 2.21; Si -2.50 -2.46 0.50; N -3.17 1.52 -0.47"}, "hops": [{"top_eV": 1.64, "neighbours_at_the_top_Å": "N 2.12, N 2.14", "next_site_eV": 1.48, "neighbours_there_Å": "N 2.02, N 2.05, Si 2.44", "guest_moves_Å": 3.2, "film's_largest_move_Å": 0.9, "lesser_sites_passed": 1}, {"top_eV": 2.23, "neighbours_at_the_top_Å": "N 2.07, N 2.13, O 2.33, O 2.35, Si 2.42, N 2.45, Si 2.52", "next_site_eV": 0.68, "neighbours_there_Å": "N 1.98, O 1.99, O 2.14, Si 2.19", "guest_moves_Å": 5.4, "film's_largest_move_Å": 0.4, "lesser_sites_passed": 3}, {"top_eV": 1.65, "neighbours_at_the_top_Å": "O 2.04, O 2.20, Si 2.21, N 2.62, Si 2.96", "next_site_eV": 0.88, "neighbours_there_Å": "O 1.96, N 2.06, N 2.09", "guest_moves_Å": 3.8, "film's_largest_move_Å": 0.4, "lesser_sites_passed": 1}, {"top_eV": 1.46, "neighbours_at_the_top_Å": "N 1.88, N 2.08, O 2.20, N 2.31, Si 2.38, O 2.50", "next_site_eV": 0.51, "neighbours_there_Å": "N 1.81, N 1.88, Si 2.92", "guest_moves_Å": 3.2, "film's_largest_move_Å": 0.1}], "film's_bonds_changed_at_the_end": {"broken": {"Si–O": 1}, "made": {"Si–O": 1}}, "lasting_change_in_the_film_eV": 0.0}}}, "doubts": ["Some of these results are doubtful; see the notes after them."], "notes_on_the_results": {"doubts": ["At the lowest site in cell 2, in r²SCAN, r²SCAN+rVV10, PBEsol, HSE06 and DD-PBE0, much of the spin lies in the film, away from the guest.", "At the lowest site in cell 2, the program questions the state or energy in r²SCAN, r²SCAN+rVV10 and PBEsol (unconfirmed_state).", "At the highest top in cell 2, in r²SCAN, r²SCAN+rVV10, PBEsol, HSE06 and DD-PBE0, much of the spin lies in the film, away from the guest.", "At the lowest site in cell 2, the guest binds to or undoes a flaw of the cell's own (O with 3 bonds), which may hold some of the charge, and may be rarer in a real film.", "At the lowest site in cell 3, the guest binds to or undoes a flaw of the cell's own (N with 2 bonds), which may hold some of the charge, and may be rarer in a real film."]}, "run_times": ["further relaxations at one charge, in r²SCAN at the searches' cutoff, in our DFT code, 3 runs (111 atoms): 89 to 108 s each on one H200.", "a stretch of the search for hops, in r²SCAN at the searches' cutoff, in our DFT code, 4 runs (111 atoms): 729 to 1,384 s each on one H200.", "bands that could complete a lower chain, in r²SCAN at the searches' cutoff, in our DFT code (111 atoms): 36 s on one H100.", "single points in r²SCAN, with the search for lower states, in our DFT code, 8 runs (110 to 111 atoms): 96 to 960 s each on 8 vCPUs (AMD EPYC, Intel Xeon).", "single points in r²SCAN, then r²SCAN+rVV10, then PBEsol, with the search for lower states, in our DFT code, 8 runs (111 atoms): 167 to 547 s each on 8 vCPUs (AMD EPYC, Intel Xeon).", "single points in HSE06, then DD-PBE0, with the search for lower states, in our DFT code, 8 runs (111 atoms): 21 to 38 s each on one H200.", "relaxations of the film with the guest taken out, in r²SCAN at the searches' cutoff, in our DFT code, 3 runs (110 atoms): 164 to 298 s each on 4 vCPUs (Intel Xeon).", "searches for saddles and their ends with a learned potential, and not DFT, 2 runs (111 atoms): 235 to 274 s each on one shared H100.", "saddles from proposed paths, in r²SCAN at the searches' cutoff, in our DFT code (111 atoms): 161 s on one H200."]}